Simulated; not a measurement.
{"formula": "BaSm2Ti4O12", "space_group": "Pm", "property": "formation and cohesive energy", "units": {"formation energy": "eV per atom"}, "notes": ["These energies are for 0 K, without zero-point motion, and without spin–orbit coupling unless their method names it.", "The real crystal is orthorhombic, with some Ba and some vacancies on the Sm sites at random. This is an ordered model of it.", "Our PAW files hold the 4f electrons of Sm in the core, as those of a trivalent ion, so its 4f moments and levels are left out unless a method treats that shell by name.", "A method without structure_from relaxed the crystal itself. Its time sums all of its runs on this crystal, with any search of magnetic orders. A method with structure_from starts from that ground state, whose runs its time leaves out, and so does one with relaxed_again_from, which then relaxes the crystal by its own method. Runs on elements and free atoms, which many crystals share, are mostly left out too. Machines differ, so like runs' times can differ severalfold. K-points are counted before symmetry."], "caution": "Some of these results are doubtful; see the notes after them.", "calculated": {"the local density approximation": [{"method": "LDA", "program": "dft", "notes": ["Its PAW files were made for PBE, and in tests two programs' LDA formation energies typically differed by 0.01 eV per atom, and by 0.02 in oxides."], "values": {"formation energy": -3.587}, "vCPU_hours": 191, "longest_run": "LDA relaxation (171 atoms, 8 k-points, spin-polarised, 11 steps): 3.8 h on 16 vCPUs (Intel Xeon)"}], "GGAs": [{"method": "BLYP", "program": "The DFT code and perhaps", "values": {"formation energy": -3.33}, "vCPU_hours": 125, "longest_run": "BLYP relaxation, unfinished (171 atoms, 8 k-points, spin-polarised): 5.0 h on 16 vCPUs (Intel Xeon)"}, {"method": "PBE", "program": "dft", "values": {"formation energy": -3.201}, "vCPU_hours": 123, "longest_run": "PBE relaxation (171 atoms, 8 k-points, spin-polarised, 16 steps): 2.5 h on 16 vCPUs (AMD EPYC)"}, {"method": "PBEsol", "program": "The DFT code and perhaps", "values": {"formation energy": -3.305}, "vCPU_hours": 261, "longest_run": "PBEsol relaxation, unfinished (171 atoms, 8 k-points, spin-polarised): 5.0 h on 16 vCPUs (Intel Xeon)"}, {"method": "revPBE", "program": "The DFT code and perhaps", "values": {"formation energy": -3.037}, "vCPU_hours": 274, "longest_run": "revPBE relaxation, unfinished (171 atoms, 8 k-points, spin-polarised): 5.0 h on 16 vCPUs (Intel Xeon)"}, {"method": "RPBE", "program": "The DFT code and perhaps", "values": {"formation energy": -3.022}, "vCPU_hours": 139, "longest_run": "RPBE relaxation, unfinished (171 atoms, 8 k-points, spin-polarised): 5.0 h on 16 vCPUs (Intel Xeon)"}], "GGAs with dispersion forces": [{"method": "PBE+D3", "program": "The DFT code and perhaps", "values": {"formation energy": -3.264}, "vCPU_hours": 178, "longest_run": "PBE+D3 relaxation, unfinished (171 atoms, 8 k-points, spin-polarised): 5.0 h on 16 vCPUs (Intel Xeon)"}, {"method": "revPBE+D3", "program": "dft", "values": {"formation energy": -3.158}, "vCPU_hours": 122, "longest_run": "revPBE+D3 relaxation (171 atoms, 8 k-points, spin-polarised, 13 steps): 2.7 h on 16 vCPUs (Intel Xeon)"}], "hybrid functionals": [{"method": "HSE06+D3", "program": "dft", "values": {"formation energy": -3.426}, "vCPU_hours": 169, "longest_run": "HSE06+D3 relaxation (171 atoms, 2 k-points, 12 steps): 4.6 h on 32 vCPUs (Intel Xeon)", "notes_on_the_results": {"notes": ["Its formation energy is from bcc Ba (space group Im-3m), rhombohedral Sm (space group R-3m), ω-Ti (space group P6/mmm, ferrimagnetic in the lowest state that our search found in HSE06+D3, unlike the real metal; HSE06+D3 puts this form 37 meV per atom lower than hcp Ti) and O₂ molecules."]}}, {"method": "HSEsol", "program": "dft", "values": {"formation energy": -3.467}, "vCPU_hours": 250, "longest_run": "HSEsol relaxation (171 atoms, 2 k-points, 16 steps): 6.6 h on 32 vCPUs (Intel Xeon)", "notes_on_the_results": {"notes": ["Its formation energy is from bcc Ba (space group Im-3m), rhombohedral Sm (space group R-3m), ω-Ti (space group P6/mmm, ferrimagnetic in the lowest state that our search found in HSEsol, unlike the real metal; HSEsol puts this form 27 meV per atom lower than hcp Ti) and O₂ molecules."]}}, {"method": "r²SCAN0", "program": "dft", "values": {"formation energy": -3.577}, "vCPU_hours": 240, "longest_run": "r²SCAN0 relaxation (171 atoms, 2 k-points, 11 steps): 5.8 h on 32 vCPUs (Intel Xeon)", "notes_on_the_results": {"notes": ["Its formation energy is from bcc Ba (space group Im-3m), rhombohedral Sm (space group R-3m, with weak ferrimagnetic 5d moments in r²SCAN0), ω-Ti (space group P6/mmm, ferrimagnetic in the lowest state that our search found in r²SCAN0, unlike the real metal; r²SCAN0 puts this form 99 meV per atom lower than hcp Ti) and O₂ molecules."]}}]}, "notes_on_the_results": {"notes": ["The starting structure is a guess, made by putting Sm into the structure of BaNd2Ti4O12 from the Crystallography Open Database, with 171 atoms in the primitive cell."], "notes_on_several_methods": [{"methods": "all", "note": "Its relaxation moved far from the starting structure, so its bonding may differ from the real crystal's."}]}}